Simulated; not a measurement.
{"material": "amorphous Si₀.₇Ta₀.₃O₂.₁₅ on Ge", "family": "amorphous insulators on silicon, germanium and other cubic channels", "design": {"channel": "Ge", "host": "Si", "guest": "Ta", "share": 0.3, "nitrogen": 0}, "what": "one periodic stack of amorphous Si₀.₇Ta₀.₃O₂.₁₅ and Ge(001), with two interfaces", "formula": "Ta12Ge88O102Si28", "method": "A stack is periodic, with two abrupt interfaces on Ge(001), and has no native oxide, interlayer, hydrogen or fixed charge. The insulator has just enough extra anions to take the electrons of the faces' cut bonds. The insulator was melted and quenched between the faces by the learned potential PET-MAD, with every mass set to 25 u, under restraints that keep the channel whole, its back bonds free of anions, the anions apart and the film unpolarised. Then r²SCAN relaxed it for up to about eight steps at one k-point, with the channel's inner planes held, and lined up the two sides by the potentials at their atoms. The insulator's edges are medians over 6 cells of the glass alone, which PET-MAD quenched and r²SCAN relaxed. They are from PBE0 with 1/ε∞ of exact exchange, in one snapshot of PET-MAD's zero-point and 300 K vibrations. The channel's edges are HSE06's at r²SCAN's lattice, with the valence edge raised as spin–orbit coupling raises r²SCAN's. The code is our DFT code, but for the channel's lattice and spin–orbit shift and the glass's ε∞, which are VASP's.", "check_against_measurements": {"summary": "This method failed its check, against internal photoemission from one group on 12 channels and photoemission from seven groups on silicon. Between channels, a change in the insulator's conduction edge over the channel's valence edge was 0.68 eV off (root mean square), where 0.5 was allowed and predicting no change gives 0.70. A change of insulator was 0.69 eV off for electrons, against 0.64, and 0.87 for holes, against 0.92. Without silica, both were about twice as far off as predicting no change. Against internal photoemission, the conduction edges of insulators other than silica lay 0.5 eV too low on silicon, on average, and 0.5 eV too high on germanium. Barriers for holes were 0.7 eV too high on average, and Al₂O₃'s and HfO₂'s on silicon 0.9 to 2.3 eV too high. Nine of the alloy channels weren't compared, SiGe among them. The channel's gap, which the barrier for electrons subtracts, is unchecked, as are the density, the permittivity and the bonds.", "properties": {}}, "caveats": ["The potential feels no long-range field, and it sets where the ions near the interface end up, and so the interface's dipole. Melting eight pairs again in r²SCAN moved their mean barriers by up to 0.7 eV, and the standard errors leave that out.", "A stack has a gap if r²SCAN gives it over 0.3 eV at its one k-point. The others are averaged in, and the mean is unsound if they are the majority.", "By our own rule, a cell is partly crystallised if its cations' strongest Bragg peak is over half a perfect crystal's. Glassy ones have 0.15 to 0.4 of it, and some lie between.", "The hybrid's gaps of these glasses can miss those of real films by about 2 eV either way. Silica's is 9.9 eV against a measured 8.9 (Afanas'ev and Stesmans, 2000)."], "this_stack": {"electron_barrier_ev": 1.58, "hole_barrier_ev": 5.839, "r2scan_gap_at_one_k_point_ev": 0.518}, "mean_of_all_stacks": {"electron_barrier_ev": 2.737, "hole_barrier_ev": 4.68, "percent_with_a_gap": 90.0}, "partly_crystallised": false, "strongest_bragg_peak_of_the_cations": 0.182, "mean_atom_of_the_channel_faces": {"bonds_to_insulator_anions": 2.125, "bonds_to_insulator_cations": 0.0, "bonds_along_the_face": 0.0, "share_with_under_four_bonds": 0.062}, "largest_force_left_ev_angstrom": 0.087, "quench_ps": 13.8, "structure_from_learned_potential": {"lattice_angstrom": [[11.361, 0.0, 0.0], [0.0, 11.361, 0.0], [0.0, 0.0, 32.338]], "sites_fractional": [["Ge", 0.0127, 0.0202, 0.4364], ["Ge", 0.3059, 0.2938, 0.4394], ["Ge", 0.9754, 0.4683, 0.429], ["Ge", 0.2787, 0.758, 0.4402], ["Ge", 0.5426, 0.027, 0.4411], ["Ge", 0.7441, 0.2582, 0.4366], ["Ge", 0.5117, 0.5036, 0.4292], ["Ge", 0.7207, 0.7102, 0.4433], ["Ge", 0.1434, 0.3776, 0.3956], ["Ge", 0.3902, 0.1297, 0.398], ["Ge", 0.1384, 0.8821, 0.399], ["Ge", 0.387, 0.6357, 0.3912], ["Ge", 0.6309, 0.3746, 0.3886], ["Ge", 0.8726, 0.1292, 0.3948], ["Ge", 0.6336, 0.8711, 0.3989], ["Ge", 0.8711, 0.6262, 0.3945], ["Ge", 0.0087, 0.2515, 0.3526], ["Ge", 0.2568, 0.0081, 0.3533], ["Ge", 0.0044, 0.7559, 0.3541], ["Ge", 0.2552, 0.5077, 0.351], ["Ge", 0.5017, 0.2499, 0.3498], ["Ge", 0.7528, 0.9961, 0.3525], ["Ge", 0.5095, 0.7601, 0.3505], ["Ge", 0.7532, 0.5041, 0.3489], ["Ge", 0.125, 0.125, 0.3074], ["Ge", 0.375, 0.375, 0.3074], ["Ge", 0.125, 0.625, 0.3074], ["Ge", 0.375, 0.875, 0.3074], ["Ge", 0.625, 0.125, 0.3074], ["Ge", 0.875, 0.375, 0.3074], ["Ge", 0.625, 0.625, 0.3074], ["Ge", 0.875, 0.875, 0.3074], ["Ge", 0.0, 0.0, 0.2635], ["Ge", 0.25, 0.25, 0.2635], ["Ge", 0.0, 0.5, 0.2635], ["Ge", 0.25, 0.75, 0.2635], ["Ge", 0.5, 0.0, 0.2635], ["Ge", 0.75, 0.25, 0.2635], ["Ge", 0.5, 0.5, 0.2635], ["Ge", 0.75, 0.75, 0.2635], ["Ge", 0.125, 0.375, 0.2196], ["Ge", 0.375, 0.125, 0.2196], ["Ge", 0.125, 0.875, 0.2196], ["Ge", 0.375, 0.625, 0.2196], ["Ge", 0.625, 0.375, 0.2196], ["Ge", 0.875, 0.125, 0.2196], ["Ge", 0.625, 0.875, 0.2196], ["Ge", 0.875, 0.625, 0.2196], ["Ge", 0.0, 0.25, 0.1757], ["Ge", 0.25, 0.0, 0.1757], ["Ge", 0.0, 0.75, 0.1757], ["Ge", 0.25, 0.5, 0.1757], ["Ge", 0.5, 0.25, 0.1757], ["Ge", 0.75, 0.0, 0.1757], ["Ge", 0.5, 0.75, 0.1757], ["Ge", 0.75, 0.5, 0.1757], ["Ge", 0.125, 0.125, 0.1317], ["Ge", 0.375, 0.375, 0.1317], ["Ge", 0.125, 0.625, 0.1317], ["Ge", 0.375, 0.875, 0.1317], ["Ge", 0.625, 0.125, 0.1317], ["Ge", 0.875, 0.375, 0.1317], ["Ge", 0.625, 0.625, 0.1317], ["Ge", 0.875, 0.875, 0.1317], ["Ge", 0.9957, 0.0035, 0.0877], ["Ge", 0.252, 0.2465, 0.0852], ["Ge", 0.005, 0.4943, 0.0852], ["Ge", 0.2503, 0.7468, 0.0866], ["Ge", 0.5022, 0.9978, 0.0844], ["Ge", 0.7424, 0.2545, 0.0873], ["Ge", 0.4947, 0.5033, 0.0906], ["Ge", 0.7466, 0.7531, 0.087], ["Ge", 0.1298, 0.3648, 0.0372], ["Ge", 0.3855, 0.1292, 0.0394], ["Ge", 0.1162, 0.8728, 0.0452], ["Ge", 0.4008, 0.6399, 0.0446], ["Ge", 0.6114, 0.3803, 0.046], ["Ge", 0.8634, 0.127, 0.0445], ["Ge", 0.6201, 0.8669, 0.0369], ["Ge", 0.8828, 0.6361, 0.0463], ["Ge", 0.999, 0.2176, 0.9938], ["Ge", 0.2694, 0.9774, 0.004], ["Ge", 0.9688, 0.7784, 0.9888], ["Ge", 0.2853, 0.4943, 0.0051], ["Ge", 0.4811, 0.2836, 0.9928], ["Ge", 0.7633, 0.9881, 0.9961], ["Ge", 0.5658, 0.7336, 0.9739], ["Ge", 0.7351, 0.5199, 0.0098], ["Si", 0.6344, 0.1391, 0.8298], ["O", 0.2887, 0.0069, 0.5131], ["O", 0.1113, 0.7176, 0.8231], ["O", 0.5582, 0.7433, 0.8599], ["O", 0.1812, 0.6398, 0.453], ["O", 0.182, 0.9275, 0.8157], ["O", 0.6139, 0.2533, 0.558], ["O", 0.129, 0.6259, 0.5337], ["O", 0.6365, 0.3269, 0.7479], ["O", 0.2489, 0.228, 0.4842], ["O", 0.8282, 0.3179, 0.6051], ["Si", 0.0758, 0.8401, 0.8018], ["Si", 0.9233, 0.1128, 0.7315], ["O", 0.8077, 0.4703, 0.8061], ["O", 0.3919, 0.9322, 0.7219], ["O", 0.095, 0.9429, 0.5853], ["O", 0.7758, 0.7684, 0.4911], ["O", 0.7989, 0.4058, 0.9797], ["Si", 0.4997, 0.9817, 0.6929], ["O", 0.9196, 0.7101, 0.5562], ["Ta", 0.3505, 0.2079, 0.8171], ["O", 0.3616, 0.3668, 0.831], ["O", 0.4302, 0.8011, 0.7918], ["O", 0.3309, 0.8465, 0.9821], ["O", 0.6499, 0.6025, 0.9737], ["O", 0.6106, 0.6033, 0.4571], ["O", 0.7403, 0.8369, 0.7758], ["Si", 0.659, 0.1709, 0.9241], ["O", 0.9294, 0.1051, 0.6012], ["O", 0.9883, 0.4982, 0.5828], ["Si", 0.0319, 0.6249, 0.5699], ["O", 0.9012, 0.9306, 0.5337], ["O", 0.311, 0.2427, 0.7574], ["O", 0.4762, 0.3501, 0.6892], ["Ta", 0.7792, 0.3284, 0.777], ["O", 0.0664, 0.1028, 0.737], ["O", 0.6447, 0.1358, 0.454], ["O", 0.8531, 0.876, 0.9742], ["O", 0.4927, 0.9186, 0.647], ["O", 0.3739, 0.3891, 0.9755], ["O", 0.752, 0.86, 0.8596], ["Si", 0.8968, 0.7982, 0.5162], ["O", 0.9194, 0.6499, 0.9603], ["O", 0.0993, 0.6914, 0.608], ["O", 0.7543, 0.6585, 0.8969], ["Ta", 0.6538, 0.6703, 0.7318], ["Si", 0.3956, 0.8024, 0.7428], ["O", 0.8194, 0.6259, 0.7411], ["Si", 0.5276, 0.9174, 0.5976], ["O", 0.6383, 0.8214, 0.5948], ["O", 0.9955, 0.5261, 0.4797], ["O", 0.787, 0.5949, 0.6179], ["Si", 0.8488, 0.3613, 0.936], ["O", 0.4602, 0.2405, 0.6191], ["Si", 0.3636, 0.4823, 0.8005], ["O", 0.2217, 0.6069, 0.9717], ["O", 0.6184, 0.9625, 0.7213], ["Si", 0.1039, 0.6437, 0.8661], ["O", 0.8894, 0.3423, 0.4296], ["O", 0.5413, 0.2267, 0.9456], ["Ta", 0.2291, 0.9872, 0.8677], ["O", 0.084, 0.0129, 0.8939], ["Si", 0.881, 0.615, 0.9139], ["O", 0.9819, 0.6791, 0.8866], ["Ta", 0.762, 0.3097, 0.541], ["O", 0.0052, 0.7638, 0.4842], ["O", 0.6137, 0.5256, 0.7098], ["Si", 0.1413, 0.7496, 0.7169], ["O", 0.7528, 0.2754, 0.9138], ["O", 0.0034, 0.0687, 0.9716], ["O", 0.1432, 0.152, 0.5502], ["O", 0.7163, 0.0686, 0.952], ["O", 0.6243, 0.1119, 0.8785], ["Si", 0.1024, 0.4752, 0.8031], ["O", 0.6039, 0.6471, 0.7872], ["Ta", 0.7578, 0.7527, 0.6275], ["Si", 0.0896, 0.989, 0.9444], ["O", 0.88, 0.1975, 0.7685], ["O", 0.0682, 0.8176, 0.7524], ["O", 0.6263, 0.8238, 0.9323], ["Ta", 0.1461, 0.2352, 0.7596], ["O", 0.2308, 0.4999, 0.7833], ["O", 0.1034, 0.3549, 0.715], ["Si", 0.6723, 0.7721, 0.8893], ["O", 0.0827, 0.8446, 0.9508], ["O", 0.7277, 0.3309, 0.4855], ["O", 0.8435, 0.9968, 0.7343], ["O", 0.9037, 0.1732, 0.6871], ["Si", 0.5009, 0.1822, 0.5762], ["O", 0.2196, 0.6596, 0.8925], ["Si", 0.8696, 0.5838, 0.7855], ["O", 0.0784, 0.6286, 0.7012], ["Ta", 0.8069, 0.1587, 0.64], ["O", 0.0944, 0.5071, 0.8506], ["O", 0.2221, 0.0373, 0.9547], ["O", 0.506, 0.963, 0.4898], ["O", 0.446, 0.4587, 0.7609], ["O", 0.7098, 0.2582, 0.8243], ["O", 0.8811, 0.4734, 0.907], ["O", 0.5033, 0.7372, 0.7194], ["Si", 0.7182, 0.9685, 0.7565], ["O", 0.8666, 0.4013, 0.7313], ["Si", 0.8603, 0.4638, 0.6044], ["O", 0.7397, 0.0187, 0.6399], ["O", 0.0379, 0.0533, 0.4863], ["O", 0.4091, 0.5931, 0.8261], ["O", 0.707, 0.7514, 0.6806], ["Si", 0.2661, 0.1451, 0.5247], ["O", 0.8582, 0.687, 0.818], ["O", 0.9477, 0.8943, 0.8144], ["O", 0.9672, 0.2869, 0.9459], ["O", 0.5054, 0.1578, 0.8079], ["O", 0.1453, 0.844, 0.6776], ["O", 0.6933, 0.0452, 0.7974], ["Si", 0.8239, 0.8242, 0.8189], ["O", 0.9285, 0.4632, 0.6541], ["O", 0.9023, 0.8337, 0.6331], ["O", 0.4428, 0.6804, 0.9412], ["Ta", 0.065, 0.8412, 0.6265], ["O", 0.3866, 0.188, 0.547], ["O", 0.6646, 0.2424, 0.6578], ["O", 0.3433, 0.796, 0.4886], ["Si", 0.5244, 0.2368, 0.6636], ["Si", 0.5011, 0.6991, 0.818], ["O", 0.2969, 0.8686, 0.8955], ["O", 0.1876, 0.1569, 0.8118], ["O", 0.4811, 0.1202, 0.6878], ["Si", 0.0793, 0.6392, 0.4873], ["Ta", 0.9936, 0.476, 0.7054], ["O", 0.4316, 0.873, 0.5623], ["Ta", 0.9923, 0.0739, 0.5487], ["O", 0.0071, 0.5476, 0.7737], ["O", 0.3434, 0.1084, 0.8651], ["Si", 0.5385, 0.4132, 0.7273], ["O", 0.8853, 0.1977, 0.5312], ["O", 0.275, 0.732, 0.7331], ["O", 0.7862, 0.4653, 0.5565], ["Ta", 0.2896, 0.732, 0.941], ["Si", 0.3932, 0.9093, 0.5147], ["O", 0.5529, 0.0504, 0.5826], ["O", 0.4101, 0.4044, 0.4555], ["O", 0.0658, 0.3404, 0.7957]]}, "structure_after_r2scan": {"lattice_angstrom": [[11.361, 0.0, 0.0], [0.0, 11.361, 0.0], [0.0, 0.0, 32.338]], "sites_fractional": [["Ge", 0.0092, 0.0149, 0.4351], ["Ge", 0.303, 0.2919, 0.4405], ["Ge", 0.9683, 0.4586, 0.432], ["Ge", 0.2728, 0.7532, 0.4389], ["Ge", 0.5422, 0.0243, 0.4414], ["Ge", 0.7431, 0.2531, 0.4356], ["Ge", 0.506, 0.4994, 0.4309], ["Ge", 0.7121, 0.7031, 0.4439], ["Ge", 0.1393, 0.3763, 0.3975], ["Ge", 0.3903, 0.1304, 0.3993], ["Ge", 0.1375, 0.8799, 0.3983], ["Ge", 0.3832, 0.6304, 0.3915], ["Ge", 0.6279, 0.3733, 0.3899], ["Ge", 0.8697, 0.126, 0.394], ["Ge", 0.6291, 0.8665, 0.3995], ["Ge", 0.8664, 0.6182, 0.3967], ["Ge", 0.0081, 0.2499, 0.3525], ["Ge", 0.2573, 0.0083, 0.353], ["Ge", 0.9998, 0.7507, 0.3544], ["Ge", 0.2511, 0.5037, 0.3509], ["Ge", 0.5007, 0.2488, 0.3495], ["Ge", 0.75, 0.992, 0.352], ["Ge", 0.5058, 0.7561, 0.3502], ["Ge", 0.7502, 0.5017, 0.3489], ["Ge", 0.125, 0.125, 0.3074], ["Ge", 0.375, 0.375, 0.3074], ["Ge", 0.125, 0.625, 0.3074], ["Ge", 0.375, 0.875, 0.3074], ["Ge", 0.625, 0.125, 0.3074], ["Ge", 0.875, 0.375, 0.3074], ["Ge", 0.625, 0.625, 0.3074], ["Ge", 0.875, 0.875, 0.3074], ["Ge", 0.0, 0.0, 0.2635], ["Ge", 0.25, 0.25, 0.2635], ["Ge", 0.0, 0.5, 0.2635], ["Ge", 0.25, 0.75, 0.2635], ["Ge", 0.5, 0.0, 0.2635], ["Ge", 0.75, 0.25, 0.2635], ["Ge", 0.5, 0.5, 0.2635], ["Ge", 0.75, 0.75, 0.2635], ["Ge", 0.125, 0.375, 0.2196], ["Ge", 0.375, 0.125, 0.2196], ["Ge", 0.125, 0.875, 0.2196], ["Ge", 0.375, 0.625, 0.2196], ["Ge", 0.625, 0.375, 0.2196], ["Ge", 0.875, 0.125, 0.2196], ["Ge", 0.625, 0.875, 0.2196], ["Ge", 0.875, 0.625, 0.2196], ["Ge", 0.0, 0.25, 0.1757], ["Ge", 0.25, 0.0, 0.1757], ["Ge", 0.0, 0.75, 0.1757], ["Ge", 0.25, 0.5, 0.1757], ["Ge", 0.5, 0.25, 0.1757], ["Ge", 0.75, 0.0, 0.1757], ["Ge", 0.5, 0.75, 0.1757], ["Ge", 0.75, 0.5, 0.1757], ["Ge", 0.125, 0.125, 0.1317], ["Ge", 0.375, 0.375, 0.1317], ["Ge", 0.125, 0.625, 0.1317], ["Ge", 0.375, 0.875, 0.1317], ["Ge", 0.625, 0.125, 0.1317], ["Ge", 0.875, 0.375, 0.1317], ["Ge", 0.625, 0.625, 0.1317], ["Ge", 0.875, 0.875, 0.1317], ["Ge", 0.9943, 0.0053, 0.0883], ["Ge", 0.2496, 0.2495, 0.086], ["Ge", 0.0019, 0.4967, 0.0859], ["Ge", 0.2493, 0.7488, 0.0869], ["Ge", 0.5011, 0.9993, 0.0854], ["Ge", 0.7411, 0.256, 0.0885], ["Ge", 0.4922, 0.5062, 0.091], ["Ge", 0.7455, 0.7545, 0.0875], ["Ge", 0.1271, 0.3692, 0.038], ["Ge", 0.3844, 0.1325, 0.0412], ["Ge", 0.1137, 0.8745, 0.0454], ["Ge", 0.3993, 0.6442, 0.0443], ["Ge", 0.6109, 0.3824, 0.0475], ["Ge", 0.8627, 0.1309, 0.0456], ["Ge", 0.6198, 0.872, 0.0375], ["Ge", 0.8818, 0.6385, 0.0465], ["Ge", 0.9964, 0.2217, 0.9959], ["Ge", 0.2654, 0.9835, 0.0073], ["Ge", 0.9679, 0.7821, 0.9917], ["Ge", 0.2823, 0.4983, 0.0082], ["Ge", 0.4789, 0.2873, 0.9959], ["Ge", 0.7621, 0.9933, 0.999], ["Ge", 0.5568, 0.7352, 0.9776], ["Ge", 0.7321, 0.5232, 0.0123], ["Si", 0.6309, 0.143, 0.832], ["O", 0.2843, 0.0012, 0.5148], ["O", 0.1085, 0.7169, 0.8237], ["O", 0.5574, 0.7444, 0.8585], ["O", 0.1745, 0.638, 0.4541], ["O", 0.1752, 0.9262, 0.8126], ["O", 0.6074, 0.241, 0.5584], ["O", 0.1201, 0.6294, 0.5347], ["O", 0.6379, 0.3149, 0.7527], ["O", 0.2469, 0.2243, 0.4859], ["O", 0.8214, 0.3076, 0.6049], ["Si", 0.07, 0.8363, 0.801], ["Si", 0.9237, 0.104, 0.7321], ["O", 0.8006, 0.4676, 0.8057], ["O", 0.3879, 0.9199, 0.7195], ["O", 0.0851, 0.9338, 0.5851], ["O", 0.763, 0.7605, 0.4932], ["O", 0.7991, 0.4111, 0.9818], ["Si", 0.4996, 0.9631, 0.6911], ["O", 0.9058, 0.7055, 0.5586], ["Ta", 0.3433, 0.2129, 0.8198], ["O", 0.3387, 0.3704, 0.8357], ["O", 0.424, 0.7951, 0.7902], ["O", 0.3259, 0.8537, 0.9838], ["O", 0.6432, 0.6054, 0.9772], ["O", 0.6024, 0.5983, 0.4599], ["O", 0.7368, 0.8374, 0.7806], ["Si", 0.6562, 0.175, 0.9268], ["O", 0.9232, 0.095, 0.6009], ["O", 0.9825, 0.4899, 0.5814], ["Si", 0.0218, 0.6193, 0.5698], ["O", 0.8898, 0.9231, 0.5349], ["O", 0.2919, 0.2325, 0.7619], ["O", 0.4711, 0.3256, 0.6951], ["Ta", 0.7857, 0.3244, 0.7777], ["O", 0.0638, 0.0804, 0.7402], ["O", 0.6511, 0.1263, 0.4552], ["O", 0.8534, 0.8818, 0.9782], ["O", 0.4889, 0.8997, 0.6457], ["O", 0.3721, 0.3931, 0.9793], ["O", 0.7524, 0.8589, 0.8631], ["Si", 0.8842, 0.7915, 0.5165], ["O", 0.9165, 0.6573, 0.9608], ["O", 0.0826, 0.6821, 0.6102], ["O", 0.7473, 0.6577, 0.8991], ["Ta", 0.6411, 0.6562, 0.7282], ["Si", 0.3858, 0.792, 0.7413], ["O", 0.8073, 0.6272, 0.7417], ["Si", 0.5218, 0.9046, 0.5958], ["O", 0.6355, 0.812, 0.5928], ["O", 0.9906, 0.522, 0.4822], ["O", 0.7834, 0.575, 0.6191], ["Si", 0.847, 0.3657, 0.938], ["O", 0.4655, 0.233, 0.6217], ["Si", 0.3561, 0.4799, 0.8029], ["O", 0.2177, 0.6153, 0.9751], ["O", 0.6127, 0.9343, 0.722], ["Si", 0.0989, 0.6464, 0.8673], ["O", 0.892, 0.3282, 0.4407], ["O", 0.5393, 0.2308, 0.9485], ["Ta", 0.2182, 0.9931, 0.8648], ["O", 0.0835, 0.0249, 0.8958], ["Si", 0.8767, 0.6189, 0.9152], ["O", 0.9755, 0.6829, 0.8867], ["Ta", 0.7514, 0.3003, 0.5379], ["O", 0.9939, 0.7593, 0.4856], ["O", 0.6055, 0.5059, 0.7116], ["Si", 0.1285, 0.7431, 0.7164], ["O", 0.7501, 0.2796, 0.9166], ["O", 0.0022, 0.0736, 0.9735], ["O", 0.1346, 0.1438, 0.5502], ["O", 0.7134, 0.0725, 0.9545], ["O", 0.6212, 0.1178, 0.8806], ["Si", 0.098, 0.4777, 0.8042], ["O", 0.5996, 0.6457, 0.7852], ["Ta", 0.7527, 0.735, 0.6239], ["Si", 0.0906, 0.996, 0.9461], ["O", 0.907, 0.206, 0.7673], ["O", 0.0525, 0.8067, 0.7524], ["O", 0.6178, 0.8224, 0.934], ["Ta", 0.126, 0.2208, 0.7658], ["O", 0.2262, 0.5045, 0.7841], ["O", 0.0948, 0.3396, 0.719], ["Si", 0.6661, 0.7719, 0.8911], ["O", 0.0831, 0.8515, 0.9521], ["O", 0.7074, 0.328, 0.4848], ["O", 0.8259, 0.0063, 0.74], ["O", 0.9084, 0.1565, 0.6867], ["Si", 0.4945, 0.1733, 0.5774], ["O", 0.2115, 0.663, 0.895], ["Si", 0.8622, 0.5834, 0.7851], ["O", 0.0717, 0.6183, 0.7016], ["Ta", 0.807, 0.1534, 0.64], ["O", 0.0906, 0.5101, 0.8519], ["O", 0.2201, 0.0469, 0.9586], ["O", 0.5023, 0.9636, 0.4909], ["O", 0.4435, 0.4397, 0.7661], ["O", 0.7336, 0.2394, 0.8245], ["O", 0.879, 0.477, 0.9087], ["O", 0.4868, 0.7158, 0.7181], ["Si", 0.7028, 0.9617, 0.7594], ["O", 0.8597, 0.4034, 0.7303], ["Si", 0.8556, 0.4498, 0.6022], ["O", 0.7274, 0.0207, 0.6414], ["O", 0.0294, 0.0423, 0.4866], ["O", 0.4098, 0.5899, 0.827], ["O", 0.6916, 0.7318, 0.6759], ["Si", 0.2598, 0.1391, 0.5254], ["O", 0.8527, 0.6829, 0.8191], ["O", 0.9449, 0.891, 0.8168], ["O", 0.966, 0.2924, 0.9481], ["O", 0.5058, 0.193, 0.8136], ["O", 0.1299, 0.8373, 0.6775], ["O", 0.6576, 0.0395, 0.798], ["Si", 0.8211, 0.8211, 0.8219], ["O", 0.9343, 0.4445, 0.6527], ["O", 0.8875, 0.8252, 0.6358], ["O", 0.4343, 0.6871, 0.9432], ["Ta", 0.0502, 0.8347, 0.6262], ["O", 0.3741, 0.1822, 0.5519], ["O", 0.6698, 0.2426, 0.6631], ["O", 0.3394, 0.7929, 0.4871], ["Si", 0.53, 0.2246, 0.6657], ["Si", 0.4993, 0.6974, 0.817], ["O", 0.2805, 0.8764, 0.895], ["O", 0.175, 0.153, 0.8189], ["O", 0.4924, 0.1024, 0.6876], ["Si", 0.0717, 0.6369, 0.4875], ["Ta", 0.9936, 0.4629, 0.7041], ["O", 0.4264, 0.8614, 0.561], ["Ta", 0.9844, 0.0655, 0.5467], ["O", 0.9995, 0.5444, 0.7745], ["O", 0.3452, 0.1036, 0.8644], ["Si", 0.5343, 0.3942, 0.7316], ["O", 0.8745, 0.1881, 0.5305], ["O", 0.2609, 0.7284, 0.7339], ["O", 0.78, 0.454, 0.5555], ["Ta", 0.2813, 0.7391, 0.9433], ["Si", 0.3894, 0.9041, 0.5133], ["O", 0.5427, 0.0403, 0.584], ["O", 0.4057, 0.4018, 0.4587], ["O", 0.0637, 0.3415, 0.8005]]}, "definitions": "The barrier for holes is the channel's valence edge less the insulator's, and that for electrons is the insulator's conduction edge less the channel's. By our own rule, the glass's valence edge passes over one filled level for every 20 anions, which in oxides usually puts it 0.2 to 0.7 eV under the highest, and with nitrogen can put it further. Its conduction edge passes over up to as many empty levels that are spread over fewer than ten atoms.", "run_times": ["r²SCAN and HSE06 on the channel's crystal in our DFT code (8 atoms): 44 s on 16 vCPUs (Intel Xeon).", "melt, quench and vibrations of the glass with PET-MAD, 6 runs (107 atoms): 2,480 to 3,565 s each on 4 vCPUs (AMD EPYC).", "r²SCAN relaxation of the glass in our DFT code, 6 runs (107 atoms): 156 to 542 s each on 16 vCPUs (Intel Xeon).", "levels of the glass in our DFT code, once with HSE06 and twice with dielectric-dependent PBE0, 6 runs (107 atoms): 221 to 719 s each on 16 vCPUs (AMD EPYC, Intel Xeon).", "melt and quench of the insulator on the channel with PET-MAD, 10 runs (230 atoms): 543 to 1,361 s each on 16 vCPUs (AMD EPYC, Intel Xeon).", "r²SCAN relaxation of the stack in our DFT code, 10 runs (230 atoms): 227 to 600 s each on 16 vCPUs (AMD EPYC, Intel Xeon)."]}